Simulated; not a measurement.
{"formula": "Rh3InC", "space_group": "Pm-3m", "property": "orbital make-up of the electronic states", "method": {"name": "r²SCAN, with Löwdin's projections of the states", "program": "our DFT code", "known_error": "In our tests on 61 crystals, our DFT code and VASP agreed within 0.05 eV on a centre and 1 point on a share nine times in ten, but another choice of orbitals often changes a share by 10 to 60% of itself, and typically moves a centre by 0.1 eV, or by 0.3 for an early metal's d and 0.7 for a metal's p."}, "notes": ["Our DFT code projects the states on free atoms' orbitals, made orthogonal by Löwdin's method, and our own script averages over energy, so counts and shares are approximate.", "A shell's centre is the mean energy of the middle 80% of its filled states, over all its element's atoms, and its marks are the means around their 10% and 90% points. Its count includes its share of the bonds, so a formally empty shell has one too.", "Energies are from the Fermi level, and states are counted down to −12 eV, or −17 for In 5s, In 5p and C 2p. A shell may have gaps between its marks, so its centre is a mean and needn't be a level. Weight in a distant band can pull a mark far out, and the centre too.", "Densities of states are of both spins, and are converged to about 5%, except beside narrow peaks and in dips. Those at the Fermi level are averaged over about 0.1 eV, so beside a steep edge they take in its tail.", "Most metals' empty p shells aren't projected on, so their neighbours' counts and shares take in part of that weight.", "These states are calculated without spin–orbit coupling, which would split In 5p."], "caution": "The crystal's structure or ground state is in some doubt; see the notes after the results.", "values": {"filled_shells": {"Rh 4d": {"electrons_per_atom": 8.1, "centre_eV": -2.85, "lower_mark_eV": -5.9, "upper_mark_eV": -0.9}, "In 5s": {"electrons_per_atom": 1.1, "centre_eV": -6.95, "lower_mark_eV": -8.0, "upper_mark_eV": -3.5}, "In 5p": {"electrons_per_atom": 1.9, "centre_eV": -3.99, "lower_mark_eV": -6.4, "upper_mark_eV": -2.1}, "C 2p": {"electrons_per_atom": 3.1, "centre_eV": -6.13, "lower_mark_eV": -7.8, "upper_mark_eV": -3.2}}, "states_at_the_fermi_level_per_eV_per_atom": 0.17, "mean_states_per_eV_per_atom_in_ranges_from_the_fermi_level": {"−1.5 to 0 eV": 0.81, "−0.3 to 0 eV": 0.53, "0 to 0.3 eV": 0.11, "0 to 1.5 eV": 0.48}, "shares_at_the_fermi_level_percent": {"Rh 4d": 98, "In 5p": 1, "C 2p": 1}, "states_at_the_fermi_level_per_eV_per_atom_of_its_element": {"Rh 4d": 0.28, "In 5s": 0.0, "In 5p": 0.013, "C 2p": 0.006}}, "structure": {"cell": {"a": 4.083}, "sites": [["Rh", "3c", 0, 0.5, 0.5], ["In", "1a", 0, 0, 0], ["C", "1b", 0.5, 0.5, 0.5]], "relaxed_in": "r²SCAN", "starting_structure": "a calculated one from the Open Quantum Materials Database"}, "ground_state": {"method": "r²SCAN", "program": "our DFT code", "energy_above_hull_meV_per_atom": 32, "magnetic_order": "none"}, "notes_on_the_results": {"notes": ["Within 1.5 eV of the Fermi level the density of states, per eV and atom and averaged over about 0.1 eV, is highest (1.62) at −1.40 eV. It stays above half of that from −2.73 to −0.98 eV, which reaches beyond those 1.5 eV. Within 1.5 eV of the Fermi level it is lowest (0.10) at +0.10 eV.", "The remaining notes are on the crystal's structure and ground state.", "The ground state's bands, in r²SCAN, touch or overlap only slightly, and that functional can close a real gap."]}, "run_times": {"this_property": ["Our DFT code, r²SCAN single point with density of states (5 atoms, 9×9×9 k-mesh, 16×16×16 k-mesh for the density of states): 11 s on 4 vCPUs (AMD EPYC)."]}}